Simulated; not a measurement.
{"formula": "C26H38CuN4O8", "space_group": "P1", "property": "effective masses", "method": {"name": "r²SCAN+rVV10 without spin–orbit coupling or phonons, as the bare bands' conductivity masses, averaged over each edge's carriers at 300 K", "program": "The DFT code and BoltzTraP2 26.3.1", "known_error": "We have no test on magnets or on bands as narrow as its electrons' and holes', whose masses depend strongly on the functional, and whose real carriers often hop as small polarons."}, "notes": ["A carrier's mass is the harmonic mean over directions.", "The distance to the next band is the least at one k-point, among the states within 0.1 eV of the edge.", "A density-of-states mass is that of one band with both spins which would hold as many carriers.", "The moments are held in their order, which a real crystal may have lost at 300 K. Another order, even of nearly the same energy, can halve or double a heavy mass.", "Values are capped at 50 mₑ. A heavier mass is only rough, and the interpolation's noise can make it far too light.", "Coordinates of k are in the reciprocal axes of the conventional cell.", "The remaining notes are on the crystal's structure and ground state.", "r²SCAN binds monovalent Cu in oxides too weakly against divalent Cu and the metal, by about 0.1 eV for each Cu atom in our test against measurement. So it makes Cu₂O unstable against CuO and Cu, though the real one is stable.", "Without a U, the gap in r²SCAN+rVV10 of a compound with moments on an open d shell can be several times too narrow.", "r²SCAN+rVV10 can choose the wrong magnetic order, or give one to a crystal that really has none."], "caution": "Some of these results are doubtful; see the notes after them.", "values": {"electron_mass_mₑ": "over 50", "electron_masses_by_direction_mₑ": {"at 5° from b": "over 50", "at 5° from c": "over 50", "at 3° from the normal to the bc plane": "over 50"}, "electron_mass_within_layers_mₑ": "over 50", "electron_density_of_states_mass_mₑ": 12, "effective_density_of_conduction_states_at_300_K_per_cm3": 1e+21, "conduction_bottom_at": "zone-boundary point k = (0.5, 0, 0.5)", "distance_to_the_next_conduction_band_of_its_spin_eV": 1.79, "distance_to_the_conduction_bottom_of_the_other_spin_eV": 1.79, "hole_mass_mₑ": "over 50", "hole_masses_by_direction_mₑ": {"at 2° from b": 41, "at 3° from c": "over 50", "normal to the bc plane": "over 50"}, "hole_mass_within_layers_mₑ": "over 50", "hole_density_of_states_mass_mₑ": 8.8, "effective_density_of_valence_states_at_300_K_per_cm3": 6.6e+20, "valence_top_at": "zone-boundary point k = (0.5, 0.5, 0)", "distance_to_the_next_valence_band_of_its_spin_eV": 0.85, "distance_to_the_valence_top_of_the_other_spin_eV": 0.58}, "structure": {"cell": {"a": 6.471, "b": 10.142, "c": 10.527, "alpha": 90.88, "beta": 81.61, "gamma": 87.14}, "sites": [["N", "1a", 0.0035, 0.0043, 0.0068], ["N", "1a", 0.0312, 0.1847, 0.8994], ["N", "1a", 0.5195, 0.575, 0.3411], ["N", "1a", 0.5576, 0.6292, 0.5354], ["H", "1a", 0.0734, 0.1725, 0.5178], ["H", "1a", 0.0604, 0.8319, 0.0956], ["H", "1a", 0.0988, 0.0813, 0.6558], ["H", "1a", 0.1319, 0.356, 0.8159], ["H", "1a", 0.0896, 0.9941, 0.2832], ["H", "1a", 0.0701, 0.8677, 0.7324], ["H", "1a", 0.0802, 0.6944, 0.724], ["H", "1a", 0.0913, 0.4872, 0.1029], ["H", "1a", 0.0578, 0.3247, 0.1569], ["H", "1a", 0.1514, 0.7875, 0.5827], ["H", "1a", 0.2573, 0.2178, 0.6173], ["H", "1a", 0.1424, 0.466, 0.3346], ["H", "1a", 0.2588, 0.5767, 0.4917], ["H", "1a", 0.331, 0.9515, 0.9992], ["H", "1a", 0.2935, 0.3653, 0.0602], ["H", "1a", 0.3652, 0.1856, 0.8638], ["H", "1a", 0.2797, 0.2254, 0.3102], ["H", "1a", 0.3833, 0.7901, 0.8162], ["H", "1a", 0.4224, 0.9895, 0.6849], ["H", "1a", 0.433, 0.3236, 0.3954], ["H", "1a", 0.5046, 0.8922, 0.5449], ["H", "1a", 0.4878, 0.9057, 0.1813], ["H", "1a", 0.5189, 0.2807, 0.2314], ["H", "1a", 0.5457, 0.5058, 0.1551], ["H", "1a", 0.5065, 0.0069, 0.3164], ["H", "1a", 0.5648, 0.0705, 0.1621], ["H", "1a", 0.5955, 0.2865, 0.7462], ["H", "1a", 0.6632, 0.6548, 0.7078], ["H", "1a", 0.661, 0.8947, 0.6707], ["H", "1a", 0.6841, 0.2012, 0.6002], ["H", "1a", 0.7105, 0.1225, 0.745], ["H", "1a", 0.7285, 0.1169, 0.9713], ["H", "1a", 0.808, 0.8411, 0.2691], ["H", "1a", 0.8342, 0.5985, 0.2503], ["H", "1a", 0.8853, 0.6661, 0.5003], ["H", "1a", 0.9348, 0.369, 0.6487], ["H", "1a", 0.8557, 0.0456, 0.3842], ["H", "1a", 0.9274, 0.1276, 0.2391], ["Cu", "1a", 0.5684, 0.61, 0.9574], ["C", "1a", 0.1018, 0.1808, 0.6173], ["C", "1a", 0.1592, 0.7814, 0.6858], ["C", "1a", 0.2142, 0.0219, 0.9739], ["C", "1a", 0.231, 0.135, 0.9066], ["C", "1a", 0.1714, 0.4006, 0.1377], ["C", "1a", 0.2679, 0.4306, 0.2583], ["C", "1a", 0.3024, 0.667, 0.1903], ["C", "1a", 0.3851, 0.781, 0.7123], ["C", "1a", 0.4001, 0.5308, 0.7363], ["C", "1a", 0.382, 0.3082, 0.3021], ["C", "1a", 0.4201, 0.5931, 0.4604], ["C", "1a", 0.4196, 0.5416, 0.23], ["C", "1a", 0.5007, 0.8958, 0.6493], ["C", "1a", 0.5117, 0.6499, 0.6743], ["C", "1a", 0.5789, 0.9816, 0.2182], ["C", "1a", 0.7182, 0.2178, 0.6977], ["C", "1a", 0.7269, 0.6012, 0.3387], ["C", "1a", 0.7506, 0.6353, 0.4609], ["C", "1a", 0.7866, 0.8106, 0.0081], ["C", "1a", 0.8177, 0.396, 0.9058], ["C", "1a", 0.8061, 0.9334, 0.2171], ["C", "1a", 0.8954, 0.1034, 0.9604], ["C", "1a", 0.9338, 0.2725, 0.6939], ["C", "1a", 0.9223, 0.8931, 0.0821], ["C", "1a", 0.9279, 0.0311, 0.2842], ["C", "1a", 0.9868, 0.304, 0.8293], ["O", "1a", 0.1776, 0.7267, 0.2742], ["O", "1a", 0.3321, 0.4485, 0.6678], ["O", "1a", 0.3373, 0.6984, 0.0721], ["O", "1a", 0.3789, 0.5286, 0.8585], ["O", "1a", 0.7062, 0.8561, 0.9172], ["O", "1a", 0.7098, 0.3599, 0.0049], ["O", "1a", 0.7623, 0.6953, 0.0533], ["O", "1a", 0.801, 0.5087, 0.8547]], "relaxed_in": "r²SCAN+rVV10", "starting_structure": "a measured one from the Crystallography Open Database"}, "ground_state": {"method": "r²SCAN+rVV10", "program": "dft", "energy_above_hull_meV_per_atom": 153, "magnetic_order": "ferromagnetic", "kind_of_order_is_decided_in_this_method": false}, "notes_on_the_results": {"notes": ["Electrons, whose edge lies at the zone-boundary point k = (0.5, 0, 0.5): 270 mₑ at 5° from b, 360 at 5° from c and 5000 at 3° from the normal to the bc plane, with a harmonic mean of 450. Within the layers the mass runs from 270 mₑ at 4° from b to 360 at 5° from c, with a harmonic mean of 310. Their density-of-states mass, that of one band with both spins which would hold as many carriers as all their valleys do, is 12.0 mₑ. At the edge's own wavevector, the next band of its spin lies 1.83 eV higher. Among the states within 0.1 eV of the edge, that vertical distance falls to about 1.79 eV. The other spin's edge lies about 1.79 eV higher.", "Holes, whose edge lies at the zone-boundary point k = (0.5, 0.5, 0): 40.6 mₑ at 2° from b, 70 at 3° from c and 490 normal to the bc plane, with a harmonic mean of 73. Within the layers the mass runs from 40.6 mₑ along b to 70 at 2° from c, with a harmonic mean of 51, or 44.8 with the heavier counted as 50. Their density-of-states mass, that of one band with both spins which would hold as many carriers as all their valleys do, is 8.84 mₑ. At the edge's own wavevector, the next band of its spin lies 0.92 eV lower. Among the states within 0.1 eV of the edge, that vertical distance falls to about 0.85 eV. The other spin's edge lies about 0.58 eV lower.", "The gap of these bands, 1.86 eV, is well under HSE06's, 4.14, but HSE06 can overstate the gaps of such compounds, so either may be the nearer.", "The remaining notes are on the crystal's structure and ground state.", "The crystal's relaxation moved far from the starting structure.", "The magnetic order is undecided, since the lowest states are too close to rank with confidence."]}, "run_times": {"this_property": ["r²SCAN+rVV10 single point with band energies, 4 runs (77 atoms, 64 k-points, spin-polarised): from 2.4 min (bands at 40 k-points) to 6.5 min (bands at 320 k-points) on 16 vCPUs (AMD EPYC), summing to 18 min.", "BoltzTraP2, band interpolation and Boltzmann transport (77 atoms, 2 bands, 42 irreducible k-points): 2 s on 4 vCPUs (Intel Xeon).", "Together these used 4.8 vCPU-hours."]}}